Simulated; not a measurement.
{"formula": "NdFeO3", "space_group": "Pnma", "property": "the gap and the moments in a hybrid functional", "method": {"name": "a hybrid functional, starting from the crystal as relaxed in r²SCAN+U (U = 2.5 eV on Fe)", "program": "dft", "settings": {"hybrid": "PBE0"}, "run_in": "PBE0", "as_run": ["The DFT code calculated the crystal as relaxed in r²SCAN+U, with no atom moved and in its magnetic order, in PBE0, which has 25% exact exchange at every range, with the rest of exchange and correlation from PBE."], "in_general": "Bands and any moments are made self-consistent in the hybrid from the ground state's magnetic order, with atoms held and without spin–orbit coupling. The less a crystal screens, the more exact exchange it needs. In our tests against 125 nonmagnetic solids' measured gaps, HSE06 was mostly nearer where PBE0 gave under 5 eV, which averaged 0.5 too wide. PBE0 was nearer above. Beyond 6.5 eV both fell short. The DFT code gives the levels and the moments, and our own scripts find the band edges among them.", "caveats": ["The 4f electrons of Nd are held in the core, so these bands lack their levels, some of which may really lie inside a gap.", "Our PAW files hold the 4f electrons of Nd in the core, as those of a trivalent ion, so its 4f moments and levels are left out unless a method treats that shell by name."]}, "notes": ["The DFT code calculated the crystal as relaxed in r²SCAN+U, with no atom moved and in its magnetic order, in PBE0, which has 25% exact exchange at every range, with the rest of exchange and correlation from PBE.", "The 4f electrons of Nd are held in the core, so these bands lack their levels, some of which may really lie inside a gap."], "structure": {"cell": {"a": 5.62, "b": 7.786, "c": 5.458}, "sites": [["Nd", "4c", 0.0526, 0.25, 0.4872], ["Fe", "4a", 0, 0, 0], ["O", "4c", 0.4758, 0.25, 0.5879], ["O", "8d", 0.2065, 0.5468, 0.7064]], "relaxed_in": "r²SCAN+U (U = 2.5 eV on Fe)", "starting_structure": "a measured one from the Crystallography Open Database"}, "values": {"band_gap_by_PBE0_in_eV": 4.4}, "notes_on_the_results": {"notes": ["Band gap (PBE0): 4.40 eV, direct, at the zone-boundary point k = (0, 0.5, 0.5). r²SCAN+U's own gap is 2.69 eV, and direct. Here k is in the reciprocal axes of the conventional cell.", "Moments in PBE0: Fe 3.99 (3.93 before) μB, with a net moment of 0.00 μB per formula unit."]}, "run_times": {"this_calculation": ["PBE0 single point with band energies (20 atoms, 36 k-points, bands at 7 k-points, spin-polarised): 10 min on 16 vCPUs (Intel Xeon)."]}}